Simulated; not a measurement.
{"formula": "MnCo3B4", "space_group": "Pm", "property": "magnetic moments under pressure", "method": {"name": "r²SCAN, from cells of slightly less and more volume with the shape and atoms relaxed, at 0 K", "program": "dft", "known_error": "In our tests of r²SCAN on three strongly magnetic metals, the net moment's fall with pressure was within 12% of the measured one in two of them, but three times too small in YFe₂, and in 29 crystals whose d ln m/d ln V was 1 or more, another meta-GGA found no magnetic order in half, and typically differed by a factor of two in the rest."}, "notes": ["The remaining notes are on the crystal's structure and ground state.", "r²SCAN puts the magnetic metals Cr, Fe and Co too low in energy beside many of their compounds, so one that has been made can seem unstable, most of all where that element is among its competing phases.", "r²SCAN can give a metal moments that are too large, or that the real one lacks, and can choose the wrong order."], "values": {"log_moment_slope_with_log_volume": 3.79, "hydrostatic_bulk_modulus_GPa": 264}, "structure": {"cell": {"a": 3.936, "b": 3.002, "c": 5.294, "beta": 90.93}, "sites": [["Mn", "1a", 0, 0, 0], ["Co", "1a", 0.2485, 0, 0.4946], ["Co", "1b", 0.4947, 0.5, 0.1418], ["Co", "1b", 0.7524, 0.5, 0.6443], ["B", "1a", 0.4974, 0, 0.8478], ["B", "1a", 0.7454, 0, 0.3617], ["B", "1b", 0.2615, 0.5, 0.7788], ["B", "1b", 0.9909, 0.5, 0.2968]], "relaxed_in": "r²SCAN", "starting_structure": "a calculated one from the Open Quantum Materials Database"}, "ground_state": {"method": "r²SCAN", "program": "dft", "energy_above_hull_meV_per_atom": 56, "magnetic_order": "ferromagnetic"}, "notes_on_the_results": {"notes": ["With 2% less and more volume (steps of 0.02 in ln V), and the shape and atoms relaxed, in the same magnetic order, the pressure changes by +5.56 and −5.02 GPa, which is a bulk modulus of 264 GPa. Each 1% of volume changes a by 0.30%, b by 0.21% and c by 0.48%, and the angles too.", "The integral of the spin density's size, which is 0.45 μB per atom, changes by −7.34% when squeezed and by +7.80% when stretched, so d ln m/d ln V is 3.79. The net moment changes by −0.057 and +0.056 μB per formula unit."]}, "run_times": {"this_property": ["r²SCAN relaxation in a fixed cell, 9 runs (8 atoms, 1,386 k-points, spin-polarised): from 35 s (3 steps) to 90 s (4 steps) on 16 vCPUs (AMD EPYC), summing to 7.6 min."]}}